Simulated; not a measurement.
{"formula": "Hg2V3Br8", "space_group": "C2/m", "property": "orbital make-up of the electronic states", "method": {"name": "r²SCAN+U+rVV10 (U = 1 eV on V), with Löwdin's projections of the states", "program": "our DFT code", "known_error": "In our tests on eleven compounds of Cr to Ni, VASP's U, which acts on other orbitals than our DFT code's, gave the d states 1 to 9 points more of the valence edge, in one made the lowest empty state another band's, and moved the d states' centre up by up to 0.4 eV and the anion's p down by up to 0.6 in the five where those were compared, while another choice of orbitals often changes a share by 10 to 60% of itself."}, "notes": ["Our DFT code projects the states on free atoms' orbitals, made orthogonal by Löwdin's method, and our own script averages over energy, so counts and shares are approximate.", "A shell's centre is the mean energy of the middle 80% of its filled states, over all its element's atoms, and its marks are the means around their 10% and 90% points. Its count includes its share of the bonds, so a formally empty shell has one too.", "Energies are from the Fermi level, and states are counted down to −17 eV. A shell may have gaps between its marks, so its centre is a mean and needn't be a level. Weight in a distant band can pull a mark far out, and the centre too.", "The U lowers the filled states of the shell that it acts on and raises the empty ones, so these figures depend on its size.", "Densities of states are of both spins, and are converged to about 5%, except beside narrow peaks and in dips. Those at the Fermi level are averaged over about 0.1 eV, so beside a steep edge they take in its tail.", "The rest of the states lies in shells that aren't named, such as most elements' outer s, or in no orbital, as between the atoms. Most metals' empty p shells aren't projected on, so their neighbours' counts and shares take in part of that weight.", "These states are calculated without spin–orbit coupling, which would split Br 4p and Hg 5d.", "The remaining notes are on the crystal's structure and ground state.", "r²SCAN+U+rVV10 can choose the wrong magnetic order, or give one to a crystal that really has none."], "caution": "The crystal's structure or ground state is in some doubt; see the notes after the results.", "values": {"filled_shells": {"Hg 5d": {"electrons_per_atom": 10.0, "centre_eV": -4.51, "lower_mark_eV": -4.7, "upper_mark_eV": -4.3}, "V 3d": {"electrons_per_atom": 3.5, "centre_eV": -1.98, "lower_mark_eV": -4.4, "upper_mark_eV": -0.4}, "Br 4p": {"electrons_per_atom": 5.4, "centre_eV": -3.21, "lower_mark_eV": -4.8, "upper_mark_eV": -1.6}}, "states_at_the_fermi_level_per_eV_per_atom": 0.33, "mean_states_per_eV_per_atom_in_ranges_from_the_fermi_level": {"−1.5 to 0 eV": 0.56, "−0.3 to 0 eV": 0.45, "0 to 0.3 eV": 0.25, "0 to 1.5 eV": 0.1}, "shares_at_the_fermi_level_percent": {"V 3d": 58, "Br 4p": 16, "the rest": 26}, "states_at_the_fermi_level_per_eV_per_atom_of_its_element": {"Hg 5d": 0.004, "V 3d": 0.84, "Br 4p": 0.084}}, "structure": {"cell": {"a": 17.705, "b": 7.414, "c": 6.453, "beta": 93.01}, "sites": [["Hg", "4i", 0.2528, 0, 0.992], ["V", "2a", 0, 0, 0], ["V", "4h", 0, 0.2582, 0.5], ["Br", "4i", 0.0847, 0, 0.3455], ["Br", "4i", 0.4128, 0, 0.6306], ["Br", "8j", 0.0796, 0.2411, 0.8445]], "relaxed_in": "r²SCAN+U+rVV10 (U = 1 eV on V)", "starting_structure": "a calculated one from the Alexandria database"}, "ground_state": {"method": "r²SCAN+U+rVV10", "program": "our DFT code", "energy_above_hull_meV_per_atom": 159, "magnetic_order": "ferromagnetic", "kind_of_order_is_decided_in_this_method": false}, "notes_on_the_results": {"notes": ["Within 1.5 eV of the Fermi level the density of states, per eV and atom and averaged over about 0.1 eV, is highest (0.87) at −0.65 eV. It stays above half of that from −1.08 to −0.43 eV. Unaveraged, it is under 0.002, as in a gap or a very light band, from about +0.61 to +1.66 eV.", "The remaining notes are on the crystal's structure and ground state.", "The crystal's strongest bonds, judged by their lengths, formed layers before its relaxation, and now form a three-dimensional network.", "The magnetic order is undecided, since the lowest states are too close to rank with confidence.", "The electrons with a U may settle in several states, and this is the lowest that a search found in this cell.", "The crystal comes out as a metal with its U, which suits insulators: a U favours moments, and an order of charges or orbitals that would open a gap can be missed."]}, "run_times": {"this_property": ["Our DFT code, r²SCAN+U+rVV10 single point with density of states (13 atoms, 150 k-points, 10×10×10 k-mesh for the density of states, spin-polarised): 3.9 min on 16 vCPUs (Intel Xeon)."]}}